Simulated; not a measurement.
{"formula": "AgCuSe", "space_group": "C2/m", "property": "plasma frequency and Fermi velocity", "method": {"name": "r²SCAN", "program": "The DFT code and BoltzTraP2 26.3.1", "known_error": "In our tests on 28 metals, its plasma frequencies missed the measured ones by 13% in the median and were mostly too high, most of all in the magnets Fe and FeSn, at 1.7 and 2.6 times the measured."}, "notes": ["BoltzTraP2 interpolated the bands from 1272 irreducible k-points. The sums over the Fermi surface are at 300 K, without spin–orbit coupling. The plasma frequency is Drude's, unscreened. All electrons are taken to have one mean free path λ, which isn't calculated. Correlations that make electrons heavier are left out.", "The remaining notes are on the crystal's structure and ground state.", "r²SCAN puts Cu's and Ag's filled d levels too high, so such a compound's gap is typically 0.6 to 1.1 eV too narrow, and can close."], "caution": "Some of these results are doubtful; see the notes after them.", "structure": {"cell": {"a": 7.688, "b": 5.139, "c": 6.198, "beta": 101.51}, "sites": [["Ag", "4i", 0.0522, 0, 0.2603], ["Cu", "4e", 0.25, 0.25, 0], ["Se", "4i", 0.2948, 0, 0.7063]], "relaxed_in": "r²SCAN", "starting_structure": "a calculated one from the Alexandria database"}, "values": {"plasma_frequency_eV": 0.96, "rms_fermi_velocity_1e5_m_per_s": 3.86, "resistivity_times_mean_free_path_1e-16_ohm_m2": 226, "lowest_plasma_frequency_eV": 0.55, "highest_plasma_frequency_eV": 1.27, "resistivity_times_mean_free_path_along_best_axis_1e-16_ohm_m2": 138, "resistivity_times_mean_free_path_along_worst_axis_1e-16_ohm_m2": 505}, "ground_state": {"method": "r²SCAN", "program": "dft", "energy_above_hull_meV_per_atom": 8, "magnetic_order": "none"}, "notes_on_the_results": {"notes": ["The plasma frequency is 1.27 eV along b, 0.91 at 18° from a and 0.55 at 18° from the normal to the ab plane, with a root mean square of 0.96. On their own k-mesh, these sums have 0.047 states per eV and atom at the Fermi level.", "The resistivity times λ is 138 × 10⁻¹⁶ Ω m² along b, 247 at 14° from a and 505 at 14° from the normal to the ab plane, with a harmonic mean of 226.", "In this method it has few carriers, whose number rests on a slight overlap of the bands, so these figures are only rough.", "The remaining notes are on the crystal's structure and ground state.", "Only estimates put some other structures of this formula higher, so one may still be lower. They rest partly on a stored DFT result in the DFT code's r²SCAN+rVV10, shifted by a fit to the scale of the DFT code's r²SCAN, and partly on a structure that a learned potential relaxed, and DFT didn't."]}, "run_times": {"this_property": ["r²SCAN single point with band energies (6 atoms, 405 k-points, bands at 171 k-points): 25 s on 4 vCPUs (AMD EPYC).", "r²SCAN single point with band energies, 4 runs (6 atoms, 405 k-points): from 11 s (bands at 477 k-points) to 17 s (bands at 1,272 k-points) on 16 vCPUs (AMD EPYC), summing to 55 s.", "BoltzTraP2, band interpolation and Boltzmann transport, 3 runs (6 atoms, 3 bands): from 2 s (171 irreducible k-points) to 6 s (1,272 irreducible k-points) on 4 vCPUs (AMD EPYC), summing to 11 s.", "Together these used 17 vCPU-minutes."]}}